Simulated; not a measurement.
{"subject": "Diffusion of one H adatom on Ag(100)", "series": ["Adatoms on Ag(100), in which the adatom changes", "H adatoms on metals' fcc (100) faces, in which the substrate's metal changes"], "substrate": "The cell has Ag₈₀ and one adatom, in 11.53 × 11.53 Å at 90°, and is 23.7 Å high. It was cut from the fcc crystal (a = 4.077 Å in r²SCAN+rVV10), with close-packed rows along x, and its lowest 32 atoms are held. The clean slab was relaxed in each semilocal method, also from one random shake, which found nothing lower by over 0.02 eV. No other reconstruction was tried, whatever the real face does.", "method": {"r²SCAN+rVV10": "Plane-wave PAW in the DFT code, with a cutoff of 510 eV (the middle of a smooth one), 3 × 3 k-points centred on Γ, Gaussian smearing of 0.15 eV extrapolated to zero, and a dipole correction. Sites and saddles were run without spin, unless a test of each found a lower magnetic state. Each site and saddle is converged to 0.03 eV/Å on DFT's own forces, and each saddle's DFT curvature along its path is negative or nearly zero, unless a doubt says otherwise. Forces had an SCF tolerance of 1e-6 eV an atom, which is looser than the default. Each energy had the default, and the program's search for lower electronic states.", "PBEsol": "Converged in the same way at its own lattice constant (-0.6%), with a cutoff of 510 eV. Its points began at r²SCAN+rVV10's, and it had no search of its own for other sites or paths.", "RPBE": "Converged in the same way at its own lattice constant (+3.3%), with a cutoff of 510 eV. Its points began at r²SCAN+rVV10's, and it had no search of its own for other sites or paths.", "search": "The learned potential PET-MAD-S v1.6.0 and then PET-OMAD-S v1.0.0, corrected to this case's 9 r²SCAN+rVV10 points, proposed the structures. From 4 unlike places it found 2 sites and traced 2 paths between sites. Exchange with the surface's atoms isn't covered. Every energy here is DFT's, but which sites a saddle joins, and the stability of each point in other directions, rest on that corrected potential.", "left_out": "The energies have no zero-point or thermal part, and no spin–orbit coupling. The cell is neutral, and the surface has no defects but those named."}, "known_errors": ["Against 87 measured barriers on flat faces, mostly of metals, r²SCAN+rVV10's median error is 26% (0.08 eV), more often too high than too low, which misses our mark of 20%. Between cases that share an adatom or a substrate and differ by over 0.1 eV, it has the right order in 169 of 186 pairs, with a mean error of 47% of the mean difference. The measurements have errors too, and those of different laboratories sometimes differ severalfold. On the 67 that all three have, the median errors are 25% in r²SCAN+rVV10, 26% in PBEsol and 19% in RPBE.", "Against 26 measured adsorption energies of metal atoms, nearly all on metals, r²SCAN+rVV10's median error is 26% (0.53 eV; always guessing the measured median gives 15%), and it binds too strongly in 21. That misses our mark of 10%.", "A harder search from other starts, begun on another potential, was made for 24 random cases of this sort. It changed none of 31 barriers by over 0.03 eV, and 2 more had a value in only one of the searches. Rearranged structures are only met by chance, and it met one over 0.1 eV below the usual search's lowest in 1 of those cases. In one its lowest site was 1.6 eV (20%) higher.", "In 15 random cases on flat metals, two more layers with a finer k-mesh and more vacuum changed barriers by a mean of 0.01 eV (2% of their mean size) and at most 0.03 eV, and adsorption energies by a mean of 0.04 eV (1% or less of their mean size) and at most 0.14 eV. In 1 case the larger cell gave no barrier. In one more the two cells' lowest sites were unlike structures, 2.8 eV apart.", "In 11 random cases on flat metals, a wider cell changed barriers by a mean of 0.01 eV (3% of their mean size) and at most 0.07 eV, and adsorption energies by a mean of 0.04 eV (1% of their mean size) and at most 0.11 eV. In one more the two cells' lowest sites were unlike structures, 1.1 eV apart."], "meanings": "An adsorption energy is from the clean slab and the free atom, and is negative where the atom binds. A barrier for hopping is the highest saddle on the lowest route that was found from the adatom's lowest site to a copy of it, less that site's energy. A structure counts as rearranged, and not as a site, if an atom of the slab has left its place, or if the adatom lies over 2 Å below where it would touch the slab from above (by covalent radii).", "energies_eV": {"barrier for hopping, in the easiest direction": {"r²SCAN+rVV10": 0.062, "PBEsol": 0.114, "RPBE": 0.012}, "adsorption energy": {"r²SCAN+rVV10": -2.137, "PBEsol": -2.266, "RPBE": -1.847}}, "agreement_between_methods": ["The barrier for hopping spans 0.102 eV among these 3 methods, or 163% of their mean size.", "The adsorption energy spans 0.419 eV among these 3 methods, or 20% of their mean size.", "They agree on the sign of each energy that more than one of them gives."], "rates_per_second": {"about": "At 25, 100, 250 and 400 °C, for crossing one copy of that saddle from the site that its barrier counts from, by transition-state theory with no tunnelling or recrossing. Every method takes r²SCAN+rVV10's prefactors, which treat the adatom alone, on a held slab, as a quantum harmonic oscillator. The prefactors haven't been checked against measurements, and an error of 0.1 eV in a barrier changes a rate 49-fold at 25 °C and 5.6-fold at 400 °C.", "hopping, in the easiest direction": {"prefactor": "4.1e11, 6.3e11, 9.5e11, 1.1e12 (from vibrations of 9.3, 9.5 and 17.2 THz at the site, and 30.6 and 32.1 THz across the saddle)", "note": "The barrier is under 3 kT from 25 °C in r²SCAN+rVV10 and RPBE, and from 250 °C in PBEsol. The motion is then no longer by separate hops, and the rate is only a scale.", "r²SCAN+rVV10": "3.7e10, 9.1e10, 2.4e11, 3.9e11", "PBEsol": "4.9e9, 1.8e10, 7.5e10, 1.6e11", "RPBE": "2.6e11, 4.3e11, 7.3e11, 9.2e11", "fastest_over_slowest": "53, 24, 9.6, 5.8"}}, "routes_in_r²SCAN+rVV10": {"barrier for hopping, in the easiest direction": "Routes of this height span the whole plane. On the corrected potential one of them has 2 moves, of 1.6 and 1.5 Å, and advances by (-2.9, 0.0) Å."}, "sites_and_saddles_in_r²SCAN+rVV10": {"lowest site": {"place": "a fourfold hollow", "nearest_neighbours_A": "1 Ag at 2.08, 3 Ag at 2.09", "height_over_the_clean_slab's_outermost_atom_A": 0.53, "most_displaced_atom_of_the_slab": "Ag, by 0.08 Å", "adatom's_Bader_charge_e": -0.24, "adatom's_Hirshfeld_moment_muB": 0.0, "change_in_the_work_function_eV": -0.02, "atoms_around_the_adatom_A": "H 0.00 0.00 0.00; Ag -1.43 1.43 -0.51; Ag -1.43 -1.43 -0.51; Ag 1.43 -1.43 -0.51; Ag 1.44 1.43 -0.51; Ag 0.00 0.00 -2.62; Ag -2.88 0.00 -2.55; Ag 0.00 2.88 -2.55; Ag 0.00 -2.89 -2.55; Ag 2.89 0.00 -2.55"}, "saddle of the hop": {"energy_over_the_lowest_site_eV": 0.062, "place": "0.3 Å from a bridge", "nearest_neighbours_A": "1 Ag at 1.80, 1 Ag at 1.81", "height_over_the_clean_slab's_outermost_atom_A": 1.09, "most_displaced_atom_of_the_slab": "Ag, by 0.06 Å", "adatom's_Bader_charge_e": -0.23, "adatom's_Hirshfeld_moment_muB": 0.0, "change_in_the_work_function_eV": 0.05, "adatom's_rough_share_of_the_motion_along_the_path": 0.99, "atoms_around_the_adatom_A": "H 0.00 0.00 0.00; Ag -0.28 -1.45 -1.03; Ag -0.28 1.46 -1.03; Ag 2.62 -1.45 -1.09; Ag 2.62 1.45 -1.09; Ag 1.17 0.00 -3.12; Ag -1.73 0.00 -3.11; Ag -3.19 -1.44 -1.10; Ag -3.19 1.44 -1.10"}}, "clean_surface": {"work_function_eV": {"r²SCAN+rVV10": 4.29, "PBEsol": 4.39, "RPBE": 4.06}, "top_layer's_d_band_centre_from_the_Fermi_level_eV": {"r²SCAN+rVV10": {"Ag": -4.38}}}, "free_atom": {"moment_muB": {"r²SCAN+rVV10": 1.0, "PBEsol": 1.0, "RPBE": 1.0}}, "run_times": ["r²SCAN+rVV10 relaxation of a bulk metal in the DFT code (1 atoms): 8 s on 8 vCPUs (AMD EPYC).", "r²SCAN+rVV10 relaxation of a clean slab (80 atoms): 456 s on 16 vCPUs (AMD EPYC).", "search for sites and paths on the learned potential PET-MAD-S v1.6.0 (81 atoms): 86 s on 8 vCPUs (Intel Xeon).", "r²SCAN+rVV10 single points that steer the search in the DFT code, 2 runs (81 atoms): 11 to 16 s each on one H100.", "search for sites and paths on the learned potential PET-OMAD-S v1.0.0, corrected to the DFT points so far, 3 runs (81 atoms): 59 to 86 s each on 8 vCPUs (AMD EPYC, Intel Xeon).", "r²SCAN+rVV10 points that settle a minimum, and its search for lower states, in the DFT code, 2 runs (81 atoms): 38 to 42 s each on one H100.", "r²SCAN+rVV10 points that settle a saddle, and its search for lower states, in the DFT code (81 atoms): 50 s on one H100.", "r²SCAN+rVV10 single point of a clean slab, with the search for lower states, in the DFT code (80 atoms): 2,434 s on 16 vCPUs (Intel Xeon).", "r²SCAN+rVV10 states of a free atom in the DFT code (1 atoms): 43 s on 8 vCPUs (AMD EPYC).", "r²SCAN+rVV10 single points for the adatom's vibrations in the DFT code, 2 runs (81 atoms): 25 to 28 s each on one H100.", "PBEsol relaxation of a bulk metal in the DFT code (1 atoms): 8 s on 8 vCPUs (AMD EPYC).", "PBEsol relaxation of a clean slab, 2 runs (80 atoms): 26 to 237 s each on 16 vCPUs (AMD EPYC).", "PBEsol single point of a clean slab, with the search for lower states, in the DFT code (80 atoms): 27 s on one H100.", "PBEsol states of a free atom in the DFT code (1 atoms): 8 s on 8 vCPUs (AMD EPYC).", "PBEsol points that settle a minimum, and its search for lower states, in the DFT code, 2 runs (81 atoms): 31 to 34 s each on one H100.", "PBEsol points that settle a saddle, and its search for lower states, in the DFT code (81 atoms): 35 s on one H100.", "RPBE relaxation of a bulk metal in the DFT code (1 atoms): 8 s on 8 vCPUs (AMD EPYC).", "RPBE relaxation of a clean slab, 2 runs (80 atoms): 24 to 261 s each on 16 vCPUs (AMD EPYC).", "RPBE single point of a clean slab, with the search for lower states, in the DFT code (80 atoms): 24 s on one H100.", "RPBE states of a free atom in the DFT code (1 atoms): 10 s on 8 vCPUs (AMD EPYC).", "RPBE points that settle a minimum, and its search for lower states, in the DFT code, 2 runs (81 atoms): 27 to 34 s each on one H100.", "RPBE points that settle a saddle, and its search for lower states, in the DFT code (81 atoms): 40 s on one H100."]}